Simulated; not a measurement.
{"formula": "YTaO4", "space_group": "P2/c", "property": "relaxed structure and ground state", "method": {"name": "PBEsol", "program": "dft", "in_general": "The crystal is relaxed with density functional theory in a plane-wave PAW code, using PBEsol, a GGA functional, with spin. DFT starts from a learned potential's guess (PET-MAD or PET-OMat) where that lies near the starting structure, and from the starting structure too where the guess goes far. A few collinear magnetic orders are tried wherever a moment survives, and the relaxation keeps the starting symmetry unless such an order lowers it. All this is at 0 K, for perfectly ordered crystals, without zero-point energy, spin–orbit coupling, a Hubbard U or long-range dispersion forces."}, "values": {"volume_Å3_per_atom": 12.09, "density_g_per_cm3": 7.64, "formation_energy_eV_per_atom": -3.343, "band_gap_eV": 4.03, "least_direct_gap_eV": 4.45, "magnetic_order": "none"}, "structure": {"cell": {"a": 5.1, "b": 5.419, "c": 5.284, "beta": 96.69}, "sites": [["Y", "2e", 0, 0.2346, 0.25], ["Ta", "2f", 0.5, 0.6949, 0.25], ["O", "4g", 0.2503, 0.0808, 0.5991], ["O", "4g", 0.2668, 0.439, 0.991]], "relaxed_in": "PBEsol", "starting_structure": "a measured one from the Crystallography Open Database", "before_relaxation": {"space_group": "P2/c", "cell": {"a": 5.111, "b": 5.451, "c": 5.298, "beta": 96.45}, "sites": [["Y", "2e", 0, 0.2342, 0.25], ["Ta", "2f", 0.5, 0.6944, 0.25], ["O", "4g", 0.252, 0.084, 0.602], ["O", "4g", 0.268, 0.434, 0.989]]}}, "measured": ["Measured at an unlisted temperature: a = 5.111 Å, b = 5.451 Å, c = 5.298 Å and β = 96.45° (Brixner and Chen, Journal of the Electrochemical Society 130, 2435, 1983; COD 1535553). The relaxed volume is 1.1% smaller. In the measured cell, the relaxed fractional coordinates put every atom within 0.03 Å of its measured place."], "notes_on_the_results": {"notes": ["Relaxed YTaO₄: space group P2/c, 12 atoms in the primitive cell, 12.09 Å³ per atom, 7.64 g/cm³", "Neighbours: Y has 8 O at 2.28 to 2.49 Å. Ta has 6 O (2 at 1.87, 2 at 1.98 and 2 at 2.20 Å). O1 has 1 Ta at 1.87 Å and 2 Y at 2.28 and 2.33 Å. O2 has 2 Ta at 1.98 and 2.20 Å and 2 Y at 2.32 and 2.49 Å. The shortest Ta–Ta distance is 3.38 Å, Y–Ta 3.47 Å and Y–Y 3.67 Å.", "Formation energy: −3.343 eV per atom, from hcp Y (space group P6_3/mmc), bcc Ta (space group Im-3m) and O₂ molecules.", "Magnetism: no moments survive from a start with parallel spins.", "Band gap (PBEsol): 4.03 eV, indirect, from Γ to a point near k = (0.34, 0.5, 0.35). The least direct gap is 4.45 eV, at a point near k = (0, 0.07, 0). Here k is in the reciprocal axes of the conventional cell."]}, "run_times": {"this_calculation": ["PBEsol single point, 2 runs (12 atoms): 7 s (72 k-points, spin-polarised) and 20 s (280 k-points) on 4 vCPUs (AMD EPYC).", "PBEsol relaxation (12 atoms, 72 k-points, 7 steps): 22 s on 4 vCPUs (AMD EPYC).", "PBEsol single point with band energies, 3 runs (12 atoms, 72 k-points): from 9 s (bands at 45 k-points) to 19 s (bands at 148 k-points) on 4 vCPUs (AMD EPYC), summing to 38 s.", "Together these used 5.8 vCPU-minutes."]}}